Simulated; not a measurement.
{"formula": "EuPtSi", "space_group": "P2_13", "property": "Mössbauer parameters", "of": {"nucleus": "151Eu"}, "method": {"name": "r²SCAN", "program": "dft", "known_error": "In our tests its isomer shifts missed 26 measured ones by 1.3 mm/s on average, of a range of 14."}, "notes": ["The parameters are for atoms at rest. Velocities are for the γ ray of 21.54 keV. The coupling is eQVzz, for the ground level's tabulated quadrupole moment Q of +903 mb (Stone, IAEA, INDC(NDS)-0833, 2021).", "The isomer shift is against EuF₃, from the density at the nucleus by a straight line that is fitted to the measured shifts of 26 sites. It spreads the shifts of Eu(II) about half as widely again as they are measured. For Eu(III) it has held only in oxides and a fluoride. Beside Cl and Br, r²SCAN left that ion partly divalent, and its shift 4 mm/s too low. We haven't compared this nucleus's calculated couplings with measured ones.", "Spin–orbit coupling is left out, which can move the gradients at and beside Eu and Pt. In our tests it moved some heavy elements' by next to nothing, and Bi's in Bi₂Se₃ by over half.", "The gradients are those of the magnetic state, whose order, uneven filling of the orbitals or slight distortion can give a site a gradient or an asymmetry that the structure's symmetry forbids.", "In a metal, Eu that is really trivalent or of intermediate valence can come out too nearly divalent, with a shift that is several mm/s too low.", "The remaining notes are on the crystal's structure and ground state.", "r²SCAN puts Eu's filled 4f levels too high, which narrows the gap of a compound of divalent Eu or closes it, and its volume can be 5% too small.", "r²SCAN can choose the wrong magnetic order in a metal."], "caution": "The crystal's structure or ground state is in some doubt; see the notes after the results.", "structure": {"cell": {"a": 6.419}, "sites": [["Eu", "4a", 0.1241, 0.1241, 0.1241], ["Pt", "4a", 0.8336, 0.8336, 0.8336], ["Si", "4a", 0.4153, 0.4153, 0.4153]], "relaxed_in": "r²SCAN", "starting_structure": "a calculated one from the Materials Project"}, "values": {"sites": {"Eu": {"isomer_shift_mm_per_s": -8.7, "quadrupole_coupling_mm_per_s": 0.97, "Vzz_1e21_V_per_m2": 0.77, "asymmetry": 0, "Vzz_axis": "along ⟨111⟩ (along its bonds to Pt and Si)"}}}, "ground_state": {"method": "r²SCAN", "program": "dft", "energy_above_hull_meV_per_atom": 0, "magnetic_order": "ferromagnetic", "kind_of_order_is_decided_in_this_method": false}, "notes_on_the_results": {"notes": ["No hyperfine field is given, since in our tests at Eu and Gd its contact part was 3 to 8 times the whole measured field.", "The remaining notes are on the crystal's structure and ground state.", "Learned potentials relaxed some other structures of this formula and put them higher, and DFT didn't calculate them, so one may still be lower.", "The magnetic order is undecided, since the lowest states are too close to rank with confidence.", "Spin–orbit coupling takes the ground state's density of states at the Fermi level from 0.50 to 1.16 per eV per atom. So large a change may come from a sharp peak, and is then unreliable."]}, "run_times": {"this_property": ["r²SCAN single point with electric field gradients, 2 runs (12 atoms, spin-polarised): 38 s (432 k-points) and 54 s (686 k-points) on 16 vCPUs (AMD EPYC)."]}}